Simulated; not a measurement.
{"formula": "MgCdBr4", "space_group": "C2/m", "property": "effective masses", "method": {"name": "r²SCAN+rVV10 without spin–orbit coupling or phonons, as the bare bands' conductivity masses, averaged over each edge's carriers at 300 K", "program": "The DFT code and BoltzTraP2 26.3.1", "known_error": "In our tests against HSE06 with spin–orbit coupling, r²SCAN's mean masses were 8% off for the electrons of 12 semiconductors and 13% off for the holes of nine, which were mostly too light."}, "notes": ["The layers lie in the bc plane.", "A carrier's mass is the harmonic mean over directions.", "The distance to the next band is the least at one k-point, among the states within 0.1 eV of the edge.", "Coordinates of k are in the reciprocal axes of the conventional cell.", "The remaining notes are on the crystal's structure and ground state.", "The gap of a halide in r²SCAN+rVV10 is typically 25 to 35% too narrow, by our tests."], "values": {"electron_mass_mₑ": 0.35, "electron_masses_by_direction_mₑ": {"at 13° from the normal to the bc plane": 0.48, "across that direction": 0.31}, "electron_mass_within_layers_mₑ": 0.31, "electron_density_of_states_mass_mₑ": 0.35, "effective_density_of_conduction_states_at_300_K_per_cm3": 5.2e+18, "conduction_bottom_at": "Γ", "distance_to_the_next_conduction_band_eV": 1.68, "hole_mass_mₑ": 1.6, "hole_masses_by_direction_mₑ": {"along b": 0.86, "at 15° from c": 2.1, "at 15° from the normal to the bc plane": 4.1}, "hole_mass_within_layers_mₑ": 1.2, "hole_density_of_states_mass_mₑ": 3.8, "effective_density_of_valence_states_at_300_K_per_cm3": 1.9e+20, "valence_top_at": "zone-boundary point k = (1, 0, −0.5)", "distance_to_the_next_valence_band_eV": 0.02}, "structure": {"cell": {"a": 14.279, "b": 3.902, "c": 6.785, "beta": 118.46}, "sites": [["Mg", "2a", 0, 0, 0], ["Cd", "2d", 0, 0.5, 0.5], ["Br", "4i", 0.1232, 0, 0.4466], ["Br", "4i", 0.3789, 0, 0.0356]], "relaxed_in": "r²SCAN+rVV10", "starting_structure": "a calculated one from the Alexandria database"}, "ground_state": {"method": "r²SCAN+rVV10", "program": "dft", "energy_above_hull_meV_per_atom": 7, "magnetic_order": "none"}, "run_times": {"this_property": ["r²SCAN+rVV10 single point with band energies (6 atoms, 60 k-points, bands at 95 k-points): 13 s on 4 vCPUs (Intel Xeon).", "r²SCAN+rVV10 single point with band energies, 4 runs (6 atoms, 60 k-points): from 5 s to 11 s (both of those: bands at 320 k-points) on 16 vCPUs (Intel Xeon), summing to 32 s.", "BoltzTraP2, band interpolation and Boltzmann transport (6 atoms, 6 bands, 607 irreducible k-points): 7 s on 4 vCPUs (AMD EPYC).", "Together these used 9.9 vCPU-minutes."]}}